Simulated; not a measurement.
{"formula": "NiMn3Cr2(PO4)6", "space_group": "P1", "property": "electric field gradients and quadrupole couplings", "method": {"name": "r²SCAN+U (U = 2.4 eV on Ni, 1.7 eV on Mn and 1 eV on Cr)", "program": "our DFT code", "known_error": "In our tests on 74 crystals, none a known magnet or with a U, 83 quadrupole couplings lay typically 10% from the measured ones, but small ones can be far off, and in four salts with nearly degenerate d orbitals Fe's Mössbauer splittings were mostly 1.6 to 3 times too large."}, "notes": ["The gradients are for atoms at rest. Vzz is the tensor's principal value of largest size. A coupling is the size of eQVzz/h, for the isotope's tabulated quadrupole moment Q (Stone, IAEA, INDC(NDS)-0833, 2021). A site's number counts its element's sites in the structure's order.", "The gradient at Ni is less sure than the known error says. In our repeats of gradients over 0.3 × 10²¹ V/m² that passed our other checks, our DFT code's and VASP's sizes differed by over a quarter at 17 of 48 sites of Ni and 12 of 44 of Ir, against 4% of all others.", "The gradients are those of the magnetic state, whose order, uneven filling of the orbitals or slight distortion can give a site a gradient or an asymmetry that the structure's symmetry forbids. Where it makes a site's atoms differ, the largest is given. An NQR line leaves out the hyperfine field of that order, which would split it.", "The remaining notes are on the crystal's structure and ground state.", "In our tests on oxides, the gap in r²SCAN with a U missed measured ones by 0.5 eV on average, and was about as often too wide as too narrow.", "r²SCAN+U can choose the wrong magnetic order, or give one to a crystal that really has none.", "With a U, an order of the d orbitals can distort a crystal far more than it really does."], "caution": "Some of these results are doubtful; see the notes after them.", "values": {"sites": {"Ni": {"Vzz_1e21_V_per_m2": 0.97, "asymmetry": 0.56, "isotope": "61Ni", "quadrupole_coupling_size_MHz": 3.79, "highest_NQR_line_MHz": 1.99}, "Mn1": {"Vzz_1e21_V_per_m2": -7.98, "asymmetry": 0.46, "Vzz_axis": "towards a neighbouring O", "isotope": "55Mn", "quadrupole_coupling_size_MHz": 63.6, "highest_NQR_line_MHz": 18.4}, "Mn2": {"Vzz_1e21_V_per_m2": 1.28, "asymmetry": 0.43, "Vzz_axis": "at 69° to its shortest bond (to O)", "isotope": "55Mn", "quadrupole_coupling_size_MHz": 10.2, "highest_NQR_line_MHz": 2.96}, "Mn3": {"Vzz_1e21_V_per_m2": -7.62, "asymmetry": 0.77, "Vzz_axis": "towards a neighbouring O", "isotope": "55Mn", "quadrupole_coupling_size_MHz": 60.8, "highest_NQR_line_MHz": 16.7}, "Cr1": {"Vzz_1e21_V_per_m2": -1.68, "asymmetry": 0.83, "isotope": "53Cr", "quadrupole_coupling_size_MHz": 6.09, "highest_NQR_line_MHz": 3.37}, "Cr2": {"Vzz_1e21_V_per_m2": -1.59, "asymmetry": 0.54, "isotope": "53Cr", "quadrupole_coupling_size_MHz": 5.78, "highest_NQR_line_MHz": 3.03}, "P1": {"Vzz_1e21_V_per_m2": -4.98, "asymmetry": 0.75}, "P2": {"Vzz_1e21_V_per_m2": 2.25, "asymmetry": 0.86}, "P3": {"Vzz_1e21_V_per_m2": -4.07, "asymmetry": 0.85}, "P4": {"Vzz_1e21_V_per_m2": -2.56, "asymmetry": 0.68}, "P5": {"Vzz_1e21_V_per_m2": -4.08, "asymmetry": 0.9}, "P6": {"Vzz_1e21_V_per_m2": -3.75, "asymmetry": 0.37}, "O1": {"Vzz_1e21_V_per_m2": 9.59, "asymmetry": 0.24, "isotope": "17O", "quadrupole_coupling_size_MHz": 5.94, "highest_NQR_line_MHz": 1.76}, "O2": {"Vzz_1e21_V_per_m2": -11.0, "asymmetry": 0.84, "isotope": "17O", "quadrupole_coupling_size_MHz": 6.84, "highest_NQR_line_MHz": 1.86}, "O3": {"Vzz_1e21_V_per_m2": 10.9, "asymmetry": 0.62, "isotope": "17O", "quadrupole_coupling_size_MHz": 6.77, "highest_NQR_line_MHz": 1.91}, "O4": {"Vzz_1e21_V_per_m2": 9.21, "asymmetry": 0.15, "isotope": "17O", "quadrupole_coupling_size_MHz": 5.7, "highest_NQR_line_MHz": 1.7}, "O5": {"Vzz_1e21_V_per_m2": 9.76, "asymmetry": 0.23, "isotope": "17O", "quadrupole_coupling_size_MHz": 6.04, "highest_NQR_line_MHz": 1.79}, "O6": {"Vzz_1e21_V_per_m2": -11.9, "asymmetry": 0.6, "isotope": "17O", "quadrupole_coupling_size_MHz": 7.39, "highest_NQR_line_MHz": 2.09}, "O7": {"Vzz_1e21_V_per_m2": 11.7, "asymmetry": 0.49, "isotope": "17O", "quadrupole_coupling_size_MHz": 7.22, "highest_NQR_line_MHz": 2.08}, "O8": {"Vzz_1e21_V_per_m2": 11.4, "asymmetry": 0.19, "isotope": "17O", "quadrupole_coupling_size_MHz": 7.07, "highest_NQR_line_MHz": 2.11}, "O9": {"Vzz_1e21_V_per_m2": 12.7, "asymmetry": 0.17, "isotope": "17O", "quadrupole_coupling_size_MHz": 7.88, "highest_NQR_line_MHz": 2.35}, "O10": {"Vzz_1e21_V_per_m2": -12.3, "asymmetry": 0.6, "isotope": "17O", "quadrupole_coupling_size_MHz": 7.63, "highest_NQR_line_MHz": 2.16}, "O11": {"Vzz_1e21_V_per_m2": 10.8, "asymmetry": 0.96, "isotope": "17O", "quadrupole_coupling_size_MHz": 6.68, "highest_NQR_line_MHz": 1.78}, "O12": {"Vzz_1e21_V_per_m2": 11.6, "asymmetry": 0.2, "isotope": "17O", "quadrupole_coupling_size_MHz": 7.19, "highest_NQR_line_MHz": 2.14}, "O13": {"Vzz_1e21_V_per_m2": 13.0, "asymmetry": 0.14, "isotope": "17O", "quadrupole_coupling_size_MHz": 8.05, "highest_NQR_line_MHz": 2.41}, "O14": {"Vzz_1e21_V_per_m2": -12.0, "asymmetry": 0.64, "isotope": "17O", "quadrupole_coupling_size_MHz": 7.45, "highest_NQR_line_MHz": 2.09}, "O15": {"Vzz_1e21_V_per_m2": 11.0, "asymmetry": 0.51, "isotope": "17O", "quadrupole_coupling_size_MHz": 6.79, "highest_NQR_line_MHz": 1.95}, "O16": {"Vzz_1e21_V_per_m2": 10.7, "asymmetry": 0.28, "isotope": "17O", "quadrupole_coupling_size_MHz": 6.61, "highest_NQR_line_MHz": 1.95}, "O17": {"Vzz_1e21_V_per_m2": 12.6, "asymmetry": 0.19, "isotope": "17O", "quadrupole_coupling_size_MHz": 7.81, "highest_NQR_line_MHz": 2.33}, "O18": {"Vzz_1e21_V_per_m2": 11.0, "asymmetry": 0.65, "isotope": "17O", "quadrupole_coupling_size_MHz": 6.79, "highest_NQR_line_MHz": 1.9}, "O19": {"Vzz_1e21_V_per_m2": 10.3, "asymmetry": 0.9, "isotope": "17O", "quadrupole_coupling_size_MHz": 6.37, "highest_NQR_line_MHz": 1.71}, "O20": {"Vzz_1e21_V_per_m2": 9.95, "asymmetry": 0.19, "isotope": "17O", "quadrupole_coupling_size_MHz": 6.16, "highest_NQR_line_MHz": 1.83}, "O21": {"Vzz_1e21_V_per_m2": 9.45, "asymmetry": 0.19, "isotope": "17O", "quadrupole_coupling_size_MHz": 5.85, "highest_NQR_line_MHz": 1.74}, "O22": {"Vzz_1e21_V_per_m2": 10.8, "asymmetry": 0.64, "isotope": "17O", "quadrupole_coupling_size_MHz": 6.71, "highest_NQR_line_MHz": 1.88}, "O23": {"Vzz_1e21_V_per_m2": -10.6, "asymmetry": 0.84, "isotope": "17O", "quadrupole_coupling_size_MHz": 6.55, "highest_NQR_line_MHz": 1.78}, "O24": {"Vzz_1e21_V_per_m2": 10.8, "asymmetry": 0.2, "isotope": "17O", "quadrupole_coupling_size_MHz": 6.7, "highest_NQR_line_MHz": 1.99}}}, "structure": {"cell": {"a": 8.215, "b": 8.224, "c": 8.322, "alpha": 61.98, "beta": 62.04, "gamma": 62}, "sites": [["Ni", "1a", 0, 0, 0], ["Mn", "1a", 0.2072, 0.218, 0.2167], ["Mn", "1a", 0.4994, 0.5037, 0.4994], ["Mn", "1a", 0.7174, 0.7071, 0.7177], ["Cr", "1a", 0.3595, 0.3555, 0.3595], ["Cr", "1a", 0.8554, 0.8596, 0.8581], ["P", "1a", 0.1077, 0.4059, 0.8055], ["P", "1a", 0.3161, 0.8979, 0.6128], ["P", "1a", 0.402, 0.8156, 0.112], ["P", "1a", 0.6058, 0.3118, 0.9034], ["P", "1a", 0.8091, 0.1065, 0.4072], ["P", "1a", 0.9026, 0.6097, 0.3069], ["O", "1a", 0.0478, 0.2494, 0.8293], ["O", "1a", 0.1071, 0.4433, 0.2982], ["O", "1a", 0.1095, 0.9114, 0.7568], ["O", "1a", 0.1769, 0.377, 0.9564], ["O", "1a", 0.2508, 0.8371, 0.0467], ["O", "1a", 0.2682, 0.4315, 0.5973], ["O", "1a", 0.3137, 0.1022, 0.4624], ["O", "1a", 0.3516, 0.9743, 0.1874], ["O", "1a", 0.3643, 0.7465, 0.5252], ["O", "1a", 0.4246, 0.6051, 0.2722], ["O", "1a", 0.4467, 0.2975, 0.1073], ["O", "1a", 0.4692, 0.8382, 0.6992], ["O", "1a", 0.5313, 0.3696, 0.7404], ["O", "1a", 0.6004, 0.2714, 0.4283], ["O", "1a", 0.6093, 0.8003, 0.9661], ["O", "1a", 0.6838, 0.4601, 0.874], ["O", "1a", 0.7417, 0.5319, 0.3584], ["O", "1a", 0.7551, 0.1066, 0.9141], ["O", "1a", 0.7852, 0.9545, 0.6138], ["O", "1a", 0.8359, 0.0489, 0.25], ["O", "1a", 0.8714, 0.6846, 0.4542], ["O", "1a", 0.9178, 0.7546, 0.102], ["O", "1a", 0.9477, 0.6138, 0.7863], ["O", "1a", 0.9657, 0.1756, 0.3758]], "relaxed_in": "r²SCAN+U (U = 2.4 eV on Ni, 1.7 eV on Mn and 1 eV on Cr)", "starting_structure": "a calculated one from the Alexandria database"}, "ground_state": {"method": "r²SCAN+U", "program": "our DFT code", "energy_above_hull_meV_per_atom": 86, "magnetic_order": "ferrimagnetic", "kind_of_order_is_decided_in_this_method": false}, "notes_on_the_results": {"notes": ["By Löwdin's projections, Mn1's d orbitals hold 4.95 electrons, and dxy + dx²−y² − (dxz + dyz)/2 − dz² is −0.45, with z along the axis of Vzz; Mn2's d orbitals hold 4.91 electrons, and dxy + dx²−y² − (dxz + dyz)/2 − dz² is +0.02, with z along the axis of Vzz; Mn3's d orbitals hold 4.95 electrons, and dxy + dx²−y² − (dxz + dyz)/2 − dz² is −0.43, with z along the axis of Vzz. These counts move charge from anions to cations, so they compare only between sites with like neighbours, and to about 0.03 electron. A positive imbalance makes Vzz more positive, but uneven p orbitals, which aren't counted, often outweigh it.", "Where the asymmetry is near 1, Vzz's sign and axis say little.", "The remaining notes are on the crystal's structure and ground state.", "The crystal's relaxation began in space group R3 with 36 atoms in the primitive cell, and didn't keep that symmetry.", "The magnetic order is undecided, since the lowest states are too close to rank with confidence.", "The gap depends on the order: in r²SCAN+U and on the same k-points, another state, with opposed spins and no net moment, has a gap that is 0.19 eV wider.", "The electrons with a U may settle in several states, and this is the lowest that a search found in this cell."]}, "run_times": {"this_property": ["Our DFT code, r²SCAN+U single point with electric field gradients (36 atoms, 144 k-points, spin-polarised): 4.2 min on 16 vCPUs (AMD EPYC).", "Our DFT code, r²SCAN+U single point (36 atoms, 144 k-points, spin-polarised): 4.5 min on 16 vCPUs (AMD EPYC).", "Together these used 2.3 vCPU-hours."]}}